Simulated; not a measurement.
{"formula": "Gd3YAu4", "space_group": "Pmm2", "property": "Mössbauer parameters", "of": {"nucleus": "155Gd"}, "method": {"name": "r²SCAN", "program": "dft", "known_error": "In our tests its isomer shifts missed 17 measured ones by 0.02 mm/s on average, of a range of 0.7."}, "notes": ["The parameters are for atoms at rest. Velocities are for the γ ray of 86.5 keV. The coupling is eQVzz, for the ground level's tabulated quadrupole moment Q of +1270 mb (Stone, IAEA, INDC(NDS)-0833, 2021). A site's number counts its element's sites in the structure's order.", "The isomer shift is against a source in SmPd₃, from the density at the nucleus by a straight line that is fitted to the measured shifts of 17 sites. Thirteen of those sites are in closely related silicides, and none is in an oxide. In our tests on three metals, Vzz was 0.4 to 1.6 times the measured one.", "Spin–orbit coupling is left out, which can move the gradients at and beside Gd and Au. In our tests it moved some heavy elements' by next to nothing, and Bi's in Bi₂Se₃ by over half.", "The gradients are those of the magnetic state, whose order, uneven filling of the orbitals or slight distortion can give a site a gradient or an asymmetry that the structure's symmetry forbids.", "Where the asymmetry is near 1, the signs and Vzz's axis say little.", "The remaining notes are on the crystal's structure and ground state.", "r²SCAN can choose the wrong magnetic order in a metal."], "caution": "The crystal's structure or ground state is in some doubt; see the notes after the results.", "structure": {"cell": {"a": 3.782, "b": 4.652, "c": 11.057}, "sites": [["Gd", "1a", 0, 0, 0], ["Gd", "1b", 0, 0.5, 0.2775], ["Gd", "1c", 0.5, 0, 0.5027], ["Y", "1d", 0.5, 0.5, 0.7767], ["Au", "1a", 0, 0, 0.7275], ["Au", "1b", 0, 0.5, 0.5532], ["Au", "1c", 0.5, 0, 0.2265], ["Au", "1d", 0.5, 0.5, 0.0504]], "relaxed_in": "r²SCAN", "starting_structure": "a guess, made by putting other elements into another crystal's structure, and relaxing or resizing it with learned potentials"}, "values": {"sites": {"Gd1": {"isomer_shift_mm_per_s": 0.23, "quadrupole_coupling_mm_per_s": 1.57, "Vzz_1e21_V_per_m2": 3.56, "asymmetry": 0.64, "Vzz_axis": "along a"}, "Gd2": {"isomer_shift_mm_per_s": 0.23, "quadrupole_coupling_mm_per_s": 1.57, "Vzz_1e21_V_per_m2": 3.57, "asymmetry": 0.8, "Vzz_axis": "along a"}, "Gd3": {"isomer_shift_mm_per_s": 0.23, "quadrupole_coupling_mm_per_s": -1.48, "Vzz_1e21_V_per_m2": -3.36, "asymmetry": 0.9, "Vzz_axis": "along b"}}, "mean_isomer_shift_mm_per_s": 0.23}, "ground_state": {"method": "r²SCAN", "program": "dft", "energy_above_hull_meV_per_atom": 1, "magnetic_order": "antiferromagnetic", "kind_of_order_is_decided_in_this_method": false}, "notes_on_the_results": {"notes": ["No hyperfine field is given, since in our tests at Eu and Gd its contact part was 3 to 8 times the whole measured field.", "The remaining notes are on the crystal's structure and ground state.", "The magnetic order is undecided, since the lowest states are too close to rank with confidence."]}, "run_times": {"this_property": ["r²SCAN single point with electric field gradients, 2 runs (16 atoms, spin-polarised): 22 min (480 k-points) and 37 min (288 k-points) on 16 vCPUs (Intel Xeon)."]}}